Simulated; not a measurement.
{"formula": "Sr2BiSbS5", "space_group": "Cmc2_1", "property": "refractive index and optical absorption", "method": {"name": "r²SCAN+rVV10 by independent particles, moved to HSE06's gap, without excitons, local fields, phonons or spin–orbit coupling", "program": "dft", "known_error": "In our test on PbTe, whose gap spin–orbit coupling nearly closes, this method falsely made it a solar cell of 28% efficiency."}, "notes": ["If p, d or f levels of Bi and Sb form a band edge, spin–orbit coupling mixes them, which can brighten a weak or forbidden transition, though not one that parity forbids, and can shrink the spread between polarisations.", "The onsets share the error of HSE06's gap. In our tests on 56 compounds of Tl, Pb or Bi, HSE06 without spin–orbit coupling missed the measured gap by 0.5 eV on average, and was usually too wide.", "Coordinates of k are in the reciprocal axes of the conventional cell.", "The remaining notes are on the crystal's structure and ground state.", "Without spin–orbit coupling, the gap in r²SCAN+rVV10 of a compound of Pb, Bi or Po can be far wider than the real one, as it is in PbTe and Bi₂Te₃.", "With spin–orbit coupling a gap in r²SCAN+rVV10 is usually too narrow, so it needn't be nearer the real one than the gap without."], "caution": "Some of these results are doubtful; see the notes after them.", "structure": {"cell": {"a": 4.147, "b": 17.727, "c": 12.63}, "sites": [["Sr", "4a", 0, 0.1025, 0], ["Sr", "4a", 0, 0.1311, 0.3708], ["Bi", "4a", 0, 0.2191, 0.6499], ["Sb", "4a", 0, 0.4588, 0.223], ["S", "4a", 0, 0.0639, 0.5995], ["S", "4a", 0, 0.2718, 1.0013], ["S", "4a", 0, 0.3262, 0.3035], ["S", "4a", 0, 0.3697, 0.6827], ["S", "4a", 0, 0.4937, 0.9157]], "relaxed_in": "r²SCAN+rVV10", "starting_structure": "a calculated one from the Alexandria database"}, "values": {"refractive_index_at_long_wavelengths": 3.05, "electronic_permittivity": 9.3, "refractive_index_at_589_nm": 3.83, "refractive_index_at_589_nm_by_polarisation": {"along a": 3.82, "along b": 4.0, "along c": 3.67}, "birefringence_at_long_wavelengths": 0.18, "birefringence_at_589_nm": 0.327, "abbe_number": null, "onset_of_direct_absorption_at_1_per_μm_eV": 1.52, "onset_above_band_gap_eV": 0.81, "onset_of_direct_absorption_at_10_per_μm_eV": 1.97, "direct_absorption_at_589_nm_per_μm": 16, "efficiency_of_an_ideal_solar_cell_0.5_μm_thick_by_direct_absorption_percent": 10.9}, "ground_state": {"method": "r²SCAN+rVV10", "program": "dft", "energy_above_hull_meV_per_atom": 102, "magnetic_order": "none"}, "notes_on_the_results": {"notes": ["Spin–orbit coupling takes much of HSE06's gap, so this spectrum, which lacks it, may be far from the real one.", "Every transition is moved up by 0.33 eV, which makes the least direct gap 0.99 eV, as in HSE06. The band gap in HSE06 is 0.71 eV, and without phonons nothing is absorbed between the two.", "The transition across r²SCAN+rVV10's least direct gap, at a point near k = (0.47, 0.05, 0), is forbidden or nearly so: its Kane energy 2|p|²/m is under 0.01 eV. The first transition at that point whose mean Kane energy is 1 eV or more lies 2.54 eV higher.", "Direct absorption that is under 1 per μm, but can still matter in a thick piece, begins at the least direct gap of 0.99 eV.", "Some polarisation reaches 1 per μm at 1.46 eV, and at 1.68 eV all of them do, a spread of 0.21 eV. By axis, it is first reached at 1.68 eV along a, 1.46 eV along b and 1.67 eV along c.", "Up to 8 eV, the mean ε₂, smoothed by 0.1 eV, has peaks of 9.1 at 2.4 eV and 13 at 4.0 eV.", "Light of 589 nm lies above the direct gap, so the index there is the real part of a complex one, which we haven't tested and which can change fast with the wavelength. The mean index doesn't rise from 656 nm to 486, where it is 3.82 and 2.80, so it has no Abbe number.", "Sunlight (AM1.5G) offers 60.1 mA/cm² above the band gap of 0.71 eV, of which a film 500 nm thick on a mirror, with no reflection at its front, absorbs 28.5 by direct transitions. With only the radiative loss of a perfect absorber with that gap, a film's efficiency would be 10.9%.", "Spin–orbit coupling, which is left out, narrows the least direct gap by 0.06 eV, and may move the onsets by as much. A solar cell's efficiency could be far from this one.", "Spin–orbit coupling may invert these bands, which would make this spectrum's edge false.", "The remaining notes are on the crystal's structure and ground state.", "Spin–orbit coupling takes the ground state's density of states at the Fermi level from 0.00 to 0.02 per eV per atom."]}, "run_times": {"this_property": ["HSE06 single point with band energies (18 atoms, 60 k-points, bands at 3 k-points): 38 s on 32 vCPUs (AMD EPYC).", "r²SCAN+rVV10 single point with independent-particle optics (18 atoms, 80 k-points, 184 bands, k·p interpolation between the k-points): 64 s on 16 vCPUs (AMD EPYC).", "r²SCAN+rVV10 single point with independent-particle optics (18 atoms, 80 k-points, 1 k-point for the optics, 48 empty bands): 35 s on 16 vCPUs (AMD EPYC).", "Together these used 47 vCPU-minutes."]}}